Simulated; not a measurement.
{"material": "amorphous Si₆₃Ba₃₇ oxide", "nominal_atomic_percent": {"Ba": 14.07, "O": 61.98, "Si": 23.95}, "how_its_cells_were_made": "The learned potential PET-MAD-S 1.6 cooled 6 melts of about 100 atoms (starting temperature 3900 to 4200 K) at 86 to 93 K/ps, with its pressure corrected to DFT's, to 45% of their starting temperature, and then to 300 K in a few ps. VASP, in r²SCAN+rVV10 without spin, then relaxed each glass's atoms and volume at 0 K. Springs kept the hot anions from pairing. So fast a quench leaves more disorder than a real glass has, and the composition may really crystallise or unmix.", "cell": "Number 5 of 6. One cell's values scatter about the glass's.", "atoms_in_the_cell": {"Ba": 14, "O": 62, "Si": 24}, "structure": {"method": "A learned potential's quench, last relaxed in r²SCAN+rVV10 by our DFT code.", "cubic_cell_side_angstrom": 11.445, "positions_angstrom": {"Ba": [[7.3, 2.17, 4.58], [1.04, 4.59, 9.95], [9.37, 6.45, 6.22], [10.91, 10.4, 10.86], [11.22, 4.48, 2.87], [6.4, 8.72, 7.58], [4.43, 10.14, 3.12], [4.11, 9.69, 10.63], [4.71, 1.14, 8.03], [5.67, 5.0, 9.26], [2.17, 3.68, 6.54], [3.94, 2.27, 0.97], [0.49, 0.03, 3.78], [1.86, 7.45, 4.69]], "O": [[4.25, 7.28, 1.0], [4.39, 5.66, 4.58], [2.91, 0.56, 10.46], [3.95, 3.14, 4.0], [10.33, 3.31, 0.26], [1.7, 9.16, 0.05], [7.79, 0.24, 6.95], [6.8, 4.98, 3.71], [5.62, 2.4, 10.28], [3.36, 5.36, 8.03], [6.18, 4.52, 6.29], [8.21, 10.12, 0.49], [6.07, 7.66, 2.77], [10.86, 10.96, 6.51], [3.08, 7.88, 7.09], [1.3, 3.12, 1.02], [11.09, 0.95, 1.44], [4.0, 10.18, 8.01], [6.57, 8.04, 0.17], [8.79, 9.11, 6.52], [5.25, 0.86, 4.48], [8.75, 7.68, 1.51], [1.12, 0.18, 8.49], [7.73, 1.21, 0.27], [9.46, 5.63, 10.89], [9.33, 3.91, 5.15], [11.08, 8.42, 1.44], [7.91, 1.67, 9.15], [10.64, 6.84, 9.0], [9.33, 10.83, 8.53], [0.29, 9.2, 8.39], [2.33, 2.56, 8.86], [4.24, 9.37, 5.44], [6.62, 10.8, 9.19], [2.9, 0.84, 3.28], [11.02, 3.87, 7.28], [7.88, 0.03, 2.65], [7.81, 3.66, 10.75], [0.37, 7.08, 6.73], [1.74, 7.11, 9.11], [1.93, 4.9, 4.17], [3.16, 1.5, 5.94], [6.31, 3.01, 2.05], [8.54, 4.49, 1.72], [3.61, 4.99, 2.14], [8.0, 6.4, 8.69], [7.17, 9.47, 4.15], [10.98, 6.94, 3.47], [6.52, 7.03, 5.28], [4.54, 7.42, 9.21], [8.63, 7.32, 3.84], [1.91, 9.08, 2.72], [9.04, 11.31, 4.95], [1.82, 10.06, 6.39], [3.27, 5.18, 11.04], [9.72, 9.54, 3.21], [0.08, 2.44, 5.0], [0.41, 1.62, 10.45], [6.28, 5.57, 1.12], [1.74, 6.74, 1.31], [5.72, 11.06, 1.04], [8.93, 8.2, 10.38]], "Si": [[10.56, 3.28, 5.9], [9.03, 4.25, 0.18], [3.43, 4.64, 3.71], [9.95, 7.94, 2.69], [7.28, 11.35, 1.1], [0.44, 7.58, 8.22], [5.95, 5.45, 5.05], [3.25, 6.91, 8.4], [0.65, 10.5, 7.45], [6.92, 4.45, 2.15], [9.19, 10.67, 6.64], [7.15, 7.85, 3.99], [1.28, 8.4, 1.39], [5.83, 7.1, 1.28], [8.13, 8.52, 0.3], [9.18, 6.73, 9.7], [3.35, 9.47, 6.74], [8.47, 10.41, 3.75], [3.78, 1.51, 4.46], [3.16, 6.02, 0.93], [7.89, 0.13, 8.6], [1.77, 1.24, 9.57], [0.11, 2.16, 0.54], [7.17, 2.16, 10.52]]}}, "density": {"method": "The volume that VASP's r²SCAN+rVV10 gave after the learned potential's quench.", "known_error": "It was 4% from the measured density (root mean square) in 45 oxide glasses and dense films.", "g_per_cm3": 3.98}, "thermal_conductivity": {"method": "Calculated by the harmonic theory of Allen and Feldman, in r²SCAN+rVV10 without spin, by our plane-wave PAW DFT code. That relaxed the cell's atoms again at its volume, to 0.003 eV/Å, and found its force constants by perturbation theory, at 500 eV and Γ. They were interpolated to 4×4×4 wavevectors, with the long-ranged forces of the Born charges. A mode's diffusivity sums its couplings to the others by the heat flux, and we gave that sum's delta function a Gaussian's standard deviation of 1.3 meV, which is four spacings of the lower half of the modes. The modes have Bose–Einstein statistics, and the structure is frozen at every temperature. Anharmonicity, the long free paths of sound waves, any electrons' heat and a film's interfaces are left out.", "known_error": "It usually reads low, and it failed its check on films. For about 55 bulk oxide glasses at room temperature, it gave a median 0.8 of the measured value, and 0.65 to 1.1 for eight in ten. About a quarter of those were measured as diffusivities, which we multiplied by our own heat capacities. For 19 oxide and nitride films the median was 0.8 too, but that range was 0.5 to 1.6, and it predicted the changes between one laboratory's films no better than assuming none. In–Zn and In–Ga–Zn oxides read 0.45 to 0.75, and no oxide of Hf or Zr could be checked. Other temperatures are nearly unchecked, and the cold values can be much lower still, as Si₃N₄'s was at 100 K.", "at_300_k_w_per_m_k": 0.531, "along_x_y_and_z_at_300_k_w_per_m_k": [0.551, 0.556, 0.487], "by_temperature_w_per_m_k": {"100 K": 0.307, "150 K": 0.393, "200 K": 0.454, "250 K": 0.498, "300 K": 0.531, "400 K": 0.578, "500 K": 0.607, "600 K": 0.626}}, "dielectric_response": {"method": "Perturbation theory in r²SCAN+rVV10 by our DFT code, on a shifted 2×2×2 mesh, with the ions' part from the harmonic modes at Γ. One soft mode can dominate that part in a cell.", "known_error": "These weren't themselves checked against measurements. In 356 oxide cells both constants were a median 2% above those of a method in VASP, whose static constant erred by about 25% against measured oxides. That one was 1.6 to 1.8 times too high for five of nine films with much La or Zr, and only 0.4 to 0.6 of the four highest measured constants, those of Nb₂O₅, SrTa₂O₆, LaLuO₃ and a bismuth borate.", "electronic_dielectric_constant": 2.77, "static_dielectric_constant": 10.8, "mean_born_charges_e": {"Ba": 2.64, "O": -1.81, "Si": 3.14}}, "run_times": ["r²SCAN+rVV10 relaxation, perturbation theory with a field and Allen–Feldman sums in our DFT code (100 atoms): 433 s on 16 vCPUs (AMD EPYC)."]}